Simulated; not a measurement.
{"formula": "InAl3Sb4", "space_group": "P-43m", "property": "point defect", "of": {"defect": "interstitial Sb"}, "method": {"name": "HSE06 supercell at one k-point, with the atoms held where r²SCAN+rVV10 left them after a search in PBEsol, and corrected for its size", "program": "VASP 6.6.1, with our DFT code for the band gap and the permittivities, and pydefect 0.10.1 for the correction", "known_error": "This sort of defect wasn't checked systematically, but donors' levels deeper than 0.1 eV were 0.3 eV from measured ones on average, and anion vacancies' 0.5 eV."}, "notes": ["Charges from +3 to −3 were calculated, in a supercell of 48 atoms whose images lie 10.8 Å apart. There, at one mean-value k-point, away from Γ, VASP relaxed 26 defect structures with PBEsol, and then, with r²SCAN+rVV10, the best at each charge that the defect held. A relaxation stops, often at its first step in the second functional, once it is predicted to gain under 4 meV more in the first or 8 meV in the second, and that gain is counted. One that runs out of steps may have up to 50 meV left. The size correction (after Kumagai and Oba) uses a static permittivity of 12.5.", "Only its likeliest places were calculated, so a lower one may have been missed. Only the nearest neighbours are listed, so longer bonds may be left out.", "The remaining notes are on the crystal's structure and ground state.", "Without spin–orbit coupling, a narrow gap in r²SCAN+rVV10 of a compound of Sb, Te, Hg or Tl can be too wide as well as too narrow.", "With spin–orbit coupling a gap in r²SCAN+rVV10 is usually too narrow, so it needn't be nearer the real one than the gap without."], "values": {"host_band_gap_eV": 1.51, "stable_charges": [1, -1], "further_charges_may_be_stable": true, "transition_levels": [{"charges": "+1/-1", "above_valence_band_eV": 0.98, "below_conduction_band_eV": 0.53}]}, "structure": {"cell": {"a": 6.245}, "sites": [["In", "1a", 0, 0, 0], ["Al", "3c", 0, 0.5, 0.5], ["Sb", "4e", 0.2582, 0.2582, 0.2582]], "relaxed_in": "r²SCAN+rVV10", "starting_structure": "an ordered model of a disordered alloy, made by putting other elements into a structure from the Materials Project or the Crystallography Open Database and relaxing it with the learned potential PET-OMat"}, "ground_state": {"method": "r²SCAN+rVV10", "program": "our DFT code", "energy_above_hull_meV_per_atom": 6, "magnetic_order": "none"}, "notes_on_the_results": {"notes": ["VASP then ran HSE06 on five of the defect's structures and on the perfect cell, with the atoms held. Those are the states that were stable in r²SCAN or might become so, and the hybrid hasn't tested any other charge. The valence-band top is the perfect cell's highest level, moved by r²SCAN's step from its k-point to the true top, and the gap of 1.5 eV is HSE06's by our DFT code. These values leave out spin–orbit coupling, which narrows the ground state's gap by 0.21 eV.", "As the Fermi level rises through the gap, the defect's charge goes from +1 to −1. (+1/−1) lies 0.98 eV above the valence-band top and 0.53 eV below the conduction-band bottom. It takes more than one electron at once, but there the charge 0 lies 0.01 eV higher, so near that a negative U isn't shown.", "Counting from the valence-band top, the study from r²SCAN+rVV10's energies, in the same gap, has (+1/0) at 0.78 eV; (0/−1) at 0.90 eV.", "At a charge of −1, it has 2 Al at 2.55 to 2.69 Å, 1 Sb at 2.86 Å and 1 In at 3.05 Å, and one Sb atom has moved 1.5 Å away from it. At a charge of +1, it has 1 Al at 2.55 Å and 2 Sb at 2.79 Å, and one Al atom has moved 1.1 Å away from it."]}, "run_times": {"this_property": ["Our DFT code, r²SCAN single point, 2 runs (8 atoms): 6 s (54 k-points) and 9 s (256 k-points) on 4 vCPUs (AMD EPYC).", "Our DFT code, r²SCAN single point with band energies, 3 runs (8 atoms): from 7 s (54 k-points, bands at 19 k-points) to 7 s (5×5×5 k-mesh, bands at 4 k-points) on 4 vCPUs (AMD EPYC), summing to 21 s.", "Our DFT code, HSE06 single point (8 atoms, 54 k-points): 21 s on 16 vCPUs (AMD EPYC).", "Our DFT code, r²SCAN DFPT Γ-point phonons, permittivity and Born charges with their ground state (8 atoms, 5×5×5 k-mesh, 7×7×7 k-mesh for the density and further k-points of its own for the field's response): 38 s on 16 vCPUs (AMD EPYC).", "pydefect, finite-size charge corrections, 34 runs: 2 to 3 s each on 4 vCPUs (AMD EPYC), summing to 73 s.", "Its runs, timed or not, include those on the perfect crystal, and the semilocal search for the defect's structures."]}}